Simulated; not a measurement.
{"formula": "La2GeO4(CO3)", "space_group": "P-1", "property": "large polarons", "method": {"name": "r²SCAN, by Fröhlich's model and Feynman's solution of it, from the band masses, the Born charges and the vibrations at Γ", "program": "dft", "known_error": "In our tests on six simple semiconductors and halides, the electrons' coupling lay within 20% of the value that follows from measurements in five (listed by Devreese, arXiv:cond-mat/0004497) and was half of it in CuCl (whose measured phonon we took from memory), and holes, edges of d or f bands and compounds of Pb, Bi or Po weren't tested."}, "notes": ["Masses are in electron masses, at the polar phonons' energy from each band edge, and α is the Fröhlich coupling. The model leaves out short-range forces, which can trap a carrier whatever its α.", "Here k is in the reciprocal vectors of the cell that is given.", "The remaining notes are on the crystal's structure and ground state.", "The gap in r²SCAN is typically 20 to 30% too narrow, by our tests."], "structure": {"cell": {"a": 6.822, "b": 6.882, "c": 7.107, "alpha": 94.92, "beta": 117.62, "gamma": 90.9}, "sites": [["La", "2i", 0.2105, 0.3665, 0.2922], ["La", "2i", 0.2482, 0.1002, 0.7917], ["Ge", "2i", 0.255, 0.8537, 0.273], ["C", "2i", 0.3225, 0.5961, 0.7697], ["O", "2i", 0.0046, 0.719, 0.0929], ["O", "2i", 0.1589, 0.0323, 0.4018], ["O", "2i", 0.1871, 0.7268, 0.7593], ["O", "2i", 0.2394, 0.4258, 0.665], ["O", "2i", 0.3815, 0.9802, 0.1516], ["O", "2i", 0.4113, 0.6836, 0.4388], ["O", "2i", 0.468, 0.3691, 0.1211]], "relaxed_in": "r²SCAN", "starting_structure": "a guess, made by putting other elements into another crystal's structure, and relaxing or resizing it with learned potentials"}, "values": {"electron_frohlich_coupling": null, "electron_polaron_binding_meV": null, "electron_polaron_mass_m_e": null, "hole_frohlich_coupling": 6.71, "hole_polaron_binding_meV": null, "hole_polaron_mass_m_e": null, "mean_longitudinal_polar_phonon_meV": 54}, "ground_state": {"method": "r²SCAN", "program": "dft", "energy_above_hull_meV_per_atom": 0, "magnetic_order": "none"}, "notes_on_the_results": {"notes": ["ε∞ is 3.57 and ε₀ is 14.2, and 1/ε∞ − 1/ε₀, as a mean over directions, is 0.209. The longitudinal polar modes that screen most lie between 28 and 105 meV. One mean stands for them only roughly.", "Electrons, at Γ: the conductivity mass is 9.4, and α uses ⟨√m⟩² = 8.1. Summed over the polar modes, α is 9.95, and with a mean phonon of 54 meV the length √(ħ/2mω) is 3.0 Å. The polaron is bound by 718 meV, and its mass is 2000. With the band's anisotropy, the coupling adds to the polaron's mass, to first order, as α = 14.59 would in a round band. By direction and band, the masses run from about 1.7 to 41 or more, so one mass stands for them only roughly. The polaron's binding and mass are unsure, since so strongly coupled a carrier may well trap itself and hop, which a large polaron's model doesn't describe. Many carriers would lie further from the edge than the band was followed, so the conductivity mass and the polaron's mass are rough. None of these numbers for the electrons counts as a value, since in r²SCAN another valley at a point near k = (0.24, −0.04, 0.04), or a flat stretch of the band, lies within 0.05 eV of their edge, and the model leaves that out.", "Holes, at Γ: the conductivity mass is 3.6, and α uses ⟨√m⟩² = 3.6. Summed over the polar modes, α is 6.71, and with a mean phonon of 53 meV the length √(ħ/2mω) is 4.5 Å. The polaron is bound by 409 meV, and its mass is 51. With the band's anisotropy, the coupling adds to the polaron's mass, to first order, as α = 7.73 would in a round band. By direction and band, the masses run from about 1.6 to 7.6 or more, so one mass stands for them only roughly. The polaron's binding and mass count as no value, since so strongly coupled a carrier may well trap itself and hop, which a large polaron's model doesn't describe.", "Each band within 0.12 eV of an edge is calculated out to 0.4 Å⁻¹ from it, and interpolated smoothly between the calculated directions. The conductivity mass is from the carriers' mean squared speed in those bands, by Boltzmann's weights. Their kT is set to two fifths of the phonons' energy, so that a parabolic band's current would be carried at that energy.", "For the coupling and the range of masses, a band is taken as a parabola in each direction, which understates α and the polaron's mass where it flattens further out. Where it doesn't reach the phonons' energy, the parabola is fitted where it comes nearest to that, and is rough. In the coupling, a split-off band counts by its Boltzmann factor at 300 K, or is left out if it's over 0.04 eV away and flat in some direction. A polaron's mass is the conductivity mass times the factor that Feynman's whole solution gives for the ellipsoid that best fits its band."]}, "run_times": {"this_property": ["r²SCAN DFPT Γ-point phonons, permittivity and Born charges with their ground state (22 atoms, 36 k-points, further k-points of its own for the field's response): 66 s on 16 vCPUs (AMD EPYC).", "r²SCAN single point with band energies, 3 runs (22 atoms, 36 k-points): from 5 s (bands at 15 k-points) to 18 s (bands at 189 k-points) on 16 vCPUs (AMD EPYC), summing to 29 s.", "r²SCAN single point with band energies (22 atoms, 36 k-points, bands at 8 k-points): 10 s on 4 vCPUs (AMD EPYC).", "Together these used 26 vCPU-minutes."]}}